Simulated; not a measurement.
{"formula": "Ta3CoN", "space_group": "P-1", "property": "magnetic moments under pressure", "method": {"name": "r²SCAN, from cells of slightly less and more volume with the shape and atoms relaxed, at 0 K", "program": "dft", "known_error": "In our tests of r²SCAN on three strongly magnetic metals, the net moment's fall with pressure was within 12% of the measured one in two of them, but three times too small in YFe₂, and in 29 crystals whose d ln m/d ln V was 1 or more, another meta-GGA found no magnetic order in half, and typically differed by a factor of two in the rest."}, "notes": ["The values leave out spin–orbit coupling.", "The remaining notes are on the crystal's structure and ground state.", "r²SCAN can give a metal moments that are too large, or that the real one lacks, and can choose the wrong order."], "caution": "Some of these results are doubtful; see the notes after them.", "structure": {"cell": {"a": 5.463, "b": 6.321, "c": 8.795, "alpha": 69.26, "beta": 84.24, "gamma": 73.27}, "sites": [["Ta", "2i", 0.103, 0.0992, 0.751], ["Ta", "2i", 0.1449, 0.5882, 0.7493], ["Ta", "2i", 0.2678, 0.1612, 0.0497], ["Ta", "2i", 0.2701, 0.9583, 0.4512], ["Ta", "2i", 0.2806, 0.461, 0.4357], ["Ta", "2i", 0.286, 0.64, 0.0638], ["Co", "2i", 0.4929, 0.7898, 0.7459], ["Co", "2i", 0.4942, 0.2178, 0.7514], ["N", "1a", 0, 0, 0], ["N", "1c", 0, 0.5, 0], ["N", "2i", 0.0003, 0.2586, 0.4972]], "relaxed_in": "r²SCAN", "starting_structure": "a calculated one from the Alexandria database"}, "values": {"log_moment_slope_with_log_volume": null, "hydrostatic_bulk_modulus_GPa": 256}, "ground_state": {"method": "r²SCAN", "program": "dft", "energy_above_hull_meV_per_atom": 57, "magnetic_order": "antiferromagnetic"}, "notes_on_the_results": {"notes": ["With 2% less and more volume (steps of 0.02 in ln V), and the shape and atoms relaxed, in the same magnetic order, the pressure changes by +5.40 and −4.86 GPa, which is a bulk modulus of 256 GPa. Each 1% of volume changes a by 0.42%, b by 0.28% and c by 0.30%, and the angles too.", "The integral of the spin density's size, which is 0.15 μB per atom, changes by −73.61% when squeezed and by +50.08% when stretched, but some spins turn over, so no slope is given.", "The remaining notes are on the crystal's structure and ground state.", "The crystal's relaxation began in space group Cmcm with 10 atoms in the primitive cell, and didn't keep that symmetry."]}, "run_times": {"this_property": ["r²SCAN relaxation in a fixed cell, 13 runs (40 atoms, 180 k-points, spin-polarised): from 6.2 min to 26 min (both of those: 5 steps) on 16 vCPUs, summing to 2.7 h."]}}